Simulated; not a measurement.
{"formula": "Fr2Cu3SnF12", "space_group": "R-3m", "property": "magnetic ordering temperature, exchange couplings and magnons", "method": {"name": "r²SCAN+U (U = 3 eV on Cu) fit to collinear orders' energies, with a classical Monte Carlo", "program": "The DFT code and UppASD 6.0.2", "known_error": "Our tests had too few crystals with such spins to give its error."}, "notes": ["These values belong to the calculated collinear order, which may well not be the real one, and another order would have others.", "The couplings are from the energies of collinear orders, with the relaxed crystal held. 11 runs were made, in cells of up to 36 atoms. The k-meshes have 18 to 50 points. The order's distortion, which is averaged out of the structure, is left out of these runs too. It lowers the calculated order, so the model can understate that order's stability and its ordering temperature.", "The Curie–Weiss temperature is much rougher than an ordering temperature, and can have the wrong sign where couplings compete.", "With the same couplings, quantum spins S would have mean-field and Curie–Weiss temperatures (S + 1)/S times as large as these classical ones.", "With a U the couplings and magnons may still be too strong. Classical spins order too low, which can hide that in the temperature.", "The values leave out spin–orbit coupling.", "The remaining notes are on the crystal's structure and ground state.", "Nearly all the compounds of Fr from which the hull is built are copies of like elements' compounds, so a missing competing phase is likelier than usual.", "A non-collinear magnetic order, of which none was calculated, may be lower.", "In our tests on five chlorides and bromides, the gap in r²SCAN with a U was up to 1.5 eV too narrow. We have tested no fluoride, whose gap may be several eV too narrow.", "r²SCAN+U can choose the wrong magnetic order, or give one to a crystal that really has none."], "caution": "Some of these results are doubtful; see the notes after them.", "values": {"curie_temperature_K": null}, "structure": {"cell": {"a": 7.164, "c": 20.341}, "sites": [["Fr", "6c", 0, 0, 0.3921], ["Cu", "9d", 0.5, 0, 0.5], ["Sn", "3a", 0, 0, 0], ["F", "18h", 0.1291, 0.8709, 0.1817], ["F", "18h", 0.1322, 0.8678, 0.9458]], "relaxed_in": "r²SCAN+U (U = 3 eV on Cu)", "starting_structure": "a guess, made by putting other elements into another crystal's structure, with its cell estimated from like compounds, by learned potentials and a fit to DFT's volumes"}, "ground_state": {"method": "r²SCAN+U", "program": "dft", "energy_above_hull_meV_per_atom": 0, "magnetic_order": "ferrimagnetic", "kind_of_order_is_decided_in_this_method": false}, "notes_on_the_results": {"notes": ["Without a U, this fit gave KCuF₃ five times its measured temperature, so with spins on Cu none of the figures below is given as a value.", "They are fitted to E = −Σ J e·e over pairs of unit vectors, so a positive J favours parallel spins. There are 5 couplings, out to 7.2 Å, which take in those of longer bonds. Of the couplings, 3 are too small to tell from none, and taken as none. The fit misses the energies by 0.05 meV per spin, where those energies span 24 meV per spin. The spins are Cu 1.0 μB, by the orders' net moments.", "The chief couplings in meV, each with the first atom's number of such neighbours and how their spins lie: Cu–Cu −8.6 (4 at 3.58 Å, 67% opposed), −0.29 (4 at 6.20 Å, 67% opposed).", "All of one atom's couplings add up to: Cu +11.8 meV. In such a sum each counts as positive where it favours this order. In the model, parallel spins lie 24 meV per spin above this order, with the structure held.", "Cooled in UppASD, the model ends in a spiral or canted state, 3.0 meV per spin below this order. That gain is 33.3% of the cooled state's energy. In that state the Cu–Cu pairs at 3.58 Å that are parallel in this order have a mean cosine of −0.50, and the Cu–Cu pairs at 3.58 Å that are opposed in this order have a mean cosine of −0.50.", "In a classical Monte Carlo (UppASD) the cooled state orders at 8.2 K, against 69 K in mean field. That state isn't the collinear order that was calculated. In one direction its order has next to no stiffness, since its layers or chains are hardly coupled or since couplings cancel, and a lone layer or chain of such spins never quite orders. So the Monte Carlo's figure is only an estimate: the temperature at which the order spreads across the finite sample that was simulated, or across one of its layers. Whether and where the real crystal orders would depend on its anisotropy and on quantum fluctuations, which are left out. The Curie–Weiss temperature is −137 K for these classical spins. In a ferrimagnet the Curie–Weiss temperature describes only the susceptibility far above the transition, and says little about the transition itself.", "The remaining notes are on the crystal's structure and ground state.", "The magnetic order is undecided, since the lowest states are too close to rank with confidence.", "The gap depends on the order: in r²SCAN+U and on the same k-points, another state, with opposed spins and no net moment, has a gap that is 0.19 eV wider.", "In its magnetic order, a distortion shifts atoms by up to 0.01 Å, which is averaged out in the structure that is given."]}, "run_times": {"this_property": ["r²SCAN+U single point, 10 runs (spin-polarised): from 25 s (18 atoms, 50 k-points) to 96 s (36 atoms, 18 k-points) on 16 vCPUs, summing to 11 min.", "r²SCAN+U single point (18 atoms, 50 k-points, spin-polarised): 50 s on 4 vCPUs (AMD EPYC).", "UppASD, classical Heisenberg Monte Carlo temperature scan with the model's ground state (3 spins and 12 couplings per cell, supercells of some thousands of spins): 89 s on 16 vCPUs (AMD EPYC).", "Together these used 3.4 vCPU-hours."]}}